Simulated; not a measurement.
{"formula": "BP", "space_group": "F-43m", "property": "sound speeds, the Debye temperature, and rough estimates of the thermal conductivity", "method": {"name": "Christoffel's equation for sound, starting from the crystal as relaxed in r²SCAN+rVV10", "program": "dft", "run_in": "r²SCAN+rVV10", "by_quantity": ["Debye temperature, longitudinal speed of sound, transverse speed of sound: r²SCAN+rVV10, from the elastic constants"], "in_general": "The elastic constants, from strained cells in the ground state's own method, give the speeds and the Debye temperature. Cahill's model gives the conductivity of a glass, and Slack's formula a rough one for the crystal, with no scattering calculated and the anharmonicity guessed from Poisson's ratio. In our test on 51 measured crystals, with r²SCAN's elastic constants, Slack's was typically off by a factor of 2.6, either way. The ground state's own program gives the stresses. Our own scripts fit the elastic constants to them, and apply the published formulas."}, "values": {"longitudinal_sound_speed_of_a_polycrystal_in_km/s": 11.63, "shear_sound_speed_of_a_polycrystal_in_km/s": 7.64, "Debye_mean_of_the_sound_speeds_in_km/s": 8.34, "highest_sound_speed_in_any_direction_in_km/s": 12.08, "lowest_sound_speed_in_any_direction_in_km/s": 6.93, "acoustic_impedance_of_a_polycrystal_in_MRayl": 34.7, "Debye_temperature_from_the_elastic_constants_in_K": 1096, "least_lattice_thermal_conductivity_at_300_K_by_Cahill's_model_in_W/(m_K)": 1.65, "lattice_thermal_conductivity_at_300_K_by_Slack's_formula_in_W/(m_K)": 422.6}, "structure": {"cell": {"a": 4.531}, "sites": [["B", "4a", 0, 0, 0], ["P", "4c", 0.25, 0.25, 0.25]], "relaxed_in": "r²SCAN+rVV10", "starting_structure": "a measured one from the Crystallography Open Database"}, "notes_on_the_results": {"notes": ["Sound, from the elastic constants by the DFT code's r²SCAN+rVV10: in a polycrystal 11.63 km/s lengthwise and 7.64 in shear, from a bulk modulus of 171 GPa, a shear modulus of 174 GPa and a density of 2.98 g/cm³. Its acoustic impedance is 34.7 MRayl.", "The three waves' speeds in km/s are 11.02, 8.15 and 8.15 along a. Over all directions they range from 6.93 to 12.08.", "Debye temperature: 1096 K, from a mean speed of 8.34 km/s, which is over the single crystal's directions and weights the slowest waves most.", "Cahill's model gives 1.65 W/(m K) at 300 K for the conductivity that its lattice would have as a glass, which is roughly the least that it could have.", "Slack's formula gives 420 W/(m K) at 300 K, for 2 atoms in the primitive cell and a Grüneisen parameter of 1.03, which is only guessed from Poisson's ratio, 0.12. No scattering of phonons was calculated."]}, "run_times": {"this_calculation": ["r²SCAN+rVV10 relaxation in a fixed cell for the elastic constants, 2 runs (2 atoms, 9×9×9 k-mesh, 3 steps): 7 s each on 4 vCPUs (Intel Xeon)."]}}